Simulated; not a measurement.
{"formula": "CaGaO(BO3)", "space_group": "Ccc2", "property": "point defect", "of": {"defect": "La on Ca's site"}, "method": {"name": "r²SCAN supercell at one k-point, searched from several starting structures in PBEsol, corrected for its size, and set against HSE06's band edges", "program": "VASP 6.6.1, with our DFT code for the band edges and the permittivity, and pydefect 0.10.1 for the correction"}, "notes": ["Charges from +1 to −1 were calculated, in a supercell of 84 atoms whose images lie 10.2 Å apart. There, at one mean-value k-point, away from Γ, VASP relaxed eleven defect structures with PBEsol, and then, with r²SCAN, the best at each charge that the defect held. A relaxation stops, often at its first step in the second functional, once it is predicted to gain under 4 meV more in the first or 8 meV in the second, and that gain is counted. One that runs out of steps may have up to 50 meV left. The size correction (after Kumagai and Oba) uses a static permittivity of 5.7 to 8.0 by axis.", "This La has its usual valence at a charge of +1, so at −1 the last electrons may be trapped on the host's atoms beside it. Only the nearest neighbours are listed, so longer bonds may be left out. HSE06 often makes so wide a gap too narrow, by a few tenths of an eV or, in the widest, by over 2 eV, so levels may lie further from one edge or both than is given, and one just inside the true gap may be missed. The edges' error also passes into the formation energies of charged states, and of those with a shallow or localised carrier.", "The remaining notes are on the crystal's structure and ground state.", "The gap in r²SCAN is typically 20 to 30% too narrow, by our tests."], "caution": "Some of these results are doubtful; see the notes after them.", "structure": {"cell": {"a": 8.302, "b": 15.485, "c": 5.846}, "sites": [["Ca", "8d", 0.1421, 0.0909, 0], ["Ga", "8d", 0.0178, 0.2941, 0.2731], ["B", "8d", 0.24, 0.3917, 0.5401], ["O", "8d", 0.0368, 0.2288, 0.0182], ["O", "8d", 0.129, 0.0569, 0.5735], ["O", "8d", 0.1528, 0.3701, 0.7333], ["O", "8d", 0.1971, 0.3641, 0.3229]], "relaxed_in": "r²SCAN", "starting_structure": "a measured one from the Crystallography Open Database"}, "values": {"host_band_gap_eV": 5.86, "stable_charges": [1, -1], "transition_levels": [{"charges": "+1/-1", "above_valence_band_eV": 4.96, "below_conduction_band_eV": 0.9}], "formation_energy_with_fermi_level_at_valence_band_top_eV": {"+1": -3.15, "-1": 6.76}, "formation_energy_with_fermi_level_in_mid_gap_eV": -0.22, "growth_for_these_energies": {"favours_the_defect": "most", "chemical_potentials_from_elements_at_0_K_eV": {"La": -5.02, "Ca": -3.69}, "in_equilibrium_with": ["the phases into which the crystal would decompose, in its place", "solid Ga₂O₃ from the Materials Project", "solid Ca₂B₂O₅ from the Materials Project", "solid GaO from our own calculations", "solid CaB₂O₄ from the Materials Project", "solid Ca₃La₃(BO₃)₅ from the Materials Project"]}}, "ground_state": {"method": "r²SCAN", "program": "our DFT code", "energy_above_hull_meV_per_atom": 10, "magnetic_order": "none"}, "notes_on_the_results": {"notes": ["Aligned by the mean electrostatic potential, HSE06's valence-band top lies 0.81 eV below r²SCAN's, and its conduction-band bottom 0.38 eV above r²SCAN's, whose gap is 4.66 eV with the supercell's settings. Unless it is said below, a deep level stays put while those edges move, so its depth changes by that edge's shift.", "The level (+1/−1) takes more than one electron at once (negative U), and there the charge 0 lies 0.36 eV higher with its electron self-trapped (and its self-interaction taken out).", "At a charge of +1, it has 6 O at 2.36 to 2.56 Å, where Ca had 6 O at 2.31 to 2.55 Å. At a charge of −1, it has 7 O at 2.35 to 2.74 Å, where Ca had 6 O at 2.31 to 2.55 Å, and lies 0.3 Å off the site, and one O atom has moved 1.9 Å off its site.", "These energies put the crystal 10 meV per atom above its competing phases of other formulas, which is within the functional's error, so it is taken as level with them, which narrows the chemical potentials' range or fixes them.", "The following capture's numbers are only for information, and aren't settled, since one of its two states is never stable. At a charge of 0 the defect can capture a hole from the valence-band top, which frees 5.31 eV. The atoms then move, by 4.4 amu^½ Å in mass-weighted distance, and give 2.21 eV to phonons, so the emission peaks at 3.10 eV. Of that relaxation, 0.38 eV is the correction for the cell's size, mostly for the ions' polarisation beyond it. The motion and its forces are only those within the cell. By the forces that set off that motion, the phonons' mean energy is 55 meV, and so the Huang–Rhys factor is 40. That makes the band 0.82 eV wide at half its height in the cold, and 0.92 eV at 300 K. The two states' parabolas cross 1.1 eV up, which is the classical barrier to capture without light. Any error in HSE06's gap passes into these energies. This capture is at the level (+1/0), 5.31 eV above the valence-band top and 0.54 eV below the conduction-band bottom. That isn't among the levels above, since the state at a charge of 0 misses being stable by 0.36 eV where it comes nearest. In that state the electron traps itself. 42% of its orbital is on one Ga, with 39% in all on three O nearby. The Ga's 4 bonds to O, of 1.82 to 1.86 Å, lengthen by between 0.08 and 0.23 Å. The Ga moves 0.31 Å relative to those neighbours.", "Where La has a partly filled d or f shell, its levels are less sure, since r²SCAN misplaces such a shell. At a charge of −1 the extra electrons spread widely from each of the search's usual starting structures that settled in PBEsol, whose conduction band lies too low. So four distorted starting structures were relaxed again at a k-point where that band lies 0.61 eV higher. The lowest structure that kept those electrons localised was relaxed in r²SCAN at the usual k-point, and kept them there too.", "With the Fermi level at the valence-band top, the formation energy is 2.16 eV at a charge of 0. By these runs that charge is never stable.", "O₂ is taken as no richer than at 1000 K and 1 bar, and all else is at 0 K. With the Fermi level less than 3.15 eV above the valence-band top its energy is below zero, so it would form until it had pushed the Fermi level back."], "on_the_method": {"known_error": "Twenty donors' levels were 0.15 eV from measured ones on average, but the seven deeper than 0.1 eV were 0.4 off and the worst 1.4; formation energies were 0.5 eV off for Schottky and Frenkel pairs, nearly all in halides, and a like calculation of neutral oxygen vacancies was 0.8 eV off."}}, "run_times": {"this_property": ["Our DFT code, r²SCAN single point (28 atoms, 24 k-points): 9 s on 4 vCPUs (Intel Xeon 6975P-C).", "Our DFT code, HSE06 single point with band energies (28 atoms, 24 k-points, bands at 1 k-point): 1.7 min on 16 vCPUs (AMD EPYC).", "Our DFT code, r²SCAN single point with band energies (28 atoms, 48 k-points, bands at 4 k-points): 30 s on 4 vCPUs (AMD EPYC).", "Our DFT code, r²SCAN DFPT Γ-point phonons, permittivity and Born charges with their ground state (28 atoms, 24 k-points, further k-points of its own for the field's response): 82 s on 16 vCPUs (AMD EPYC).", "pydefect, finite-size charge corrections, 18 runs: 2 to 7 s each on 4 vCPUs (AMD EPYC), summing to 57 s.", "Its runs, timed or not, include those on the perfect crystal, and any on an element, but not those behind its hull of competing phases."]}}